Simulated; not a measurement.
{"formula": "Li3PrSb2", "space_group": "P-3m1", "property": "surface energy and work function", "of": {"face": "(1 0 -1 0)", "termination": "Li (out of LiSb), with Sb (out of LiSb) at 1.33 Å and LiPr at 2.66 Å beneath it as cut"}, "method": {"name": "r²SCAN on a slab", "program": "our DFT code", "known_error": "In our r²SCAN tests, work functions were 0.2 eV too low on average and up to 0.7 (37 faces of 16 crystals), and five elements' mean surface energies within 21% of measurement; compounds' are untested."}, "notes": ["The surface stress is rough: in our test on one face of a metal, it went from 0.8 to 1.9 N/m with the mesh and the thickness.", "The cut isn't flat, but goes round some atoms.", "The cut breaks 17.6 Li–Sb (2.76 to 3.21 Å), 11.7 Li–Li (2.87 Å), 11.7 Li–Pr (3.74 Å) and 5.9 Pr–Sb (3.27 Å) bonds per nm², for the two new faces together.", "The slab is bare and stoichiometric. A learned potential (PET-OMat) chose its cut and starting positions, from which r²SCAN relaxed it. A reconstruction may have been missed, and no other thickness was tried.", "The values leave out spin–orbit coupling.", "The remaining notes are on the crystal's structure and ground state.", "Pr is calculated as trivalent, with its 4f electrons held in the core, so their moment and levels are left out. Its PAW file is pslibrary's, regenerated with an added f projector that was set by agreement with VASP.", "The ground state's values with spin–orbit coupling are our DFT code's without it, plus the changes that VASP finds in r²SCAN, since our DFT code can't add it with our PAW files that hold 4f electrons in the core."], "caution": "Some of these results are doubtful; see the notes after them.", "values": {"surface_energy_J_per_m2": 0.77, "work_function_eV": null, "tensile_surface_stress_averaged_over_directions_N_per_m": 0.6, "outer_atoms_move_out_from_slab_middle_A": {"Li": 0.02}}, "structure": {"cell": {"a": 4.608, "c": 7.397}, "sites": [["Li", "1a", 0, 0, 0], ["Li", "2d", "1/3", "2/3", 0.1442], ["Pr", "1b", 0, 0, 0.5], ["Sb", "2d", "1/3", "2/3", 0.7574]], "relaxed_in": "r²SCAN", "starting_structure": "a calculated one from the Materials Project", "slab": {"atoms": 24, "thickness_A": 16.0, "surface_cell": {"a": 4.61, "b": 7.4, "gamma": 90.0}}}, "ground_state": {"method": "r²SCAN", "program": "our DFT code", "energy_above_hull_meV_per_atom": 0, "magnetic_order_without_4f_moments": "none"}, "notes_on_the_results": {"notes": ["The crystal has next to no gap, but the slab has one of 0.36 eV, and its Fermi level is taken at the middle of that. So its levels are unreliable, and aren't given as values.", "The remaining notes are on the crystal's structure and ground state.", "The ground state's bands, in r²SCAN, touch or overlap only slightly, and that functional can close a real gap."]}, "run_times": {"this_property": ["The learned potential PET-OMat, first guess at the structure, which DFT may not use (6 atoms): 8 s on 4 vCPUs (AMD EPYC).", "The learned potential PET-OMat, screening and relaxations of candidate slabs, 3 runs (at most 112 atoms): from 33 s (1 face) to 5.4 min (13 faces) on 16 vCPUs (AMD EPYC), summing to 6.7 min.", "Our DFT code, r²SCAN relaxation in a fixed cell, 4 runs (cell with vacuum): from 17 s (24 atoms, 40 k-points, 4 steps) to 49 s (48 atoms, 20 k-points, 4 steps) on 16 vCPUs (AMD EPYC), summing to 2.2 min.", "Our DFT code, r²SCAN single point, 6 runs: from 19 s (12 atoms, 756 k-points) to 86 s (24 atoms, 84 k-points, cell with vacuum) on 16 vCPUs, summing to 3.6 min.", "Our DFT code, r²SCAN single point, 2 runs (6 atoms): 1.7 min (1,596 k-points) and 1.8 min (1,632 k-points) on 4 vCPUs (Intel Xeon).", "Our DFT code, r²SCAN single point with band energies, 3 runs (cell with vacuum): from 28 s (24 atoms, 84 k-points, bands at 22 k-points) to 62 s (48 atoms, 42 k-points, bands at 17 k-points) on 16 vCPUs (AMD EPYC), summing to 2.0 min.", "Together these used 4.1 vCPU-hours.", "These runs were for 4 cuts of its faces together."]}}